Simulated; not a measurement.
{"formula": "Mn3CrSe6", "space_group": "R3", "property": "relaxed structure and formation energy", "method": {"name": "r²SCAN", "program": "dft", "known_error": "On magnetic metals in our tests, it missed measured formation enthalpies by 0.08 eV per atom and volumes by 2% on average. Its competing phases and elements may have used any of our builds. Put on one zero, their energies agreed within 0.13 meV per atom in nine of ten, but about one magnetic run in fifty ended in another state."}, "notes": ["A learned potential took the relaxation's first steps, and DFT finished it. No distortion of lower symmetry was looked for, except any that an order of spins or orbitals brings, so the crystal may be unstable against one.", "The hull is built from a list of measured and predicted phases of these elements, in the same method. Most of those were relaxed by a learned potential and then loosely by DFT, which in a few left the potential's cell as it was.", "In our tests the cohesive energies of 22 transition metals missed by 0.4 eV per atom on average, and a compound carries its elements' errors in proportion.", "The states at the Fermi level are averaged over about 0.1 eV.", "A label such as Mn1 counts that element's sites, in the structure's order.", "Without a U, r²SCAN can turn an insulating sulfide or selenide with moments into a metal, as r²SCAN did GaV₄S₈ in our tests, though most such metals had no gap in HSE06 either.", "r²SCAN can give a metal moments that are too large, or that the real one lacks, and can choose the wrong order."], "caution": "Some of these results are doubtful; see the notes after them.", "structure": {"cell": {"a": 6.466, "c": 17.298}, "sites": [["Mn", "3a", 0, 0, 0], ["Mn", "3a", 0, 0, 0.1902], ["Mn", "3a", 0, 0, 0.4973], ["Cr", "3a", 0, 0, 0.6874], ["Se", "9b", 0.0046, 0.6944, 0.5941], ["Se", "9b", 0.0213, 0.3516, 0.7594]], "relaxed_in": "r²SCAN", "before_relaxation": {"source": "a calculated one from the Alexandria database", "space_group": "R3", "cell": {"a": 6.475, "c": 17.225}, "sites": [["Mn", "3a", 0, 0, 0], ["Mn", "3a", 0, 0, 0.1889], ["Mn", "3a", 0, 0, 0.4982], ["Cr", "3a", 0, 0, 0.6874], ["Se", "9b", 0.0034, 0.692, 0.5936], ["Se", "9b", 0.0201, 0.3521, 0.7593]]}}, "values": {"formation_energy_eV_per_atom": -0.76, "energy_above_hull_meV_per_atom": 46, "cohesive_energy_eV_per_atom": 3.59, "band_gap_eV": 0.0, "states_at_fermi_level_per_eV_per_atom": 0.29, "unenhanced_sommerfeld_coefficient_mJ_per_K2_per_mol_of_atoms": 0.69, "density_g_per_cm3": 5.49, "volume_Å3_per_atom": 20.88, "magnetic_order": "ferromagnetic", "kind_of_order_is_decided_in_this_method": true, "net_moment_μB_per_formula_unit": 15.0, "dimensions_of_bonding": 3, "is_polar": true, "nearest_neighbours_Å": {"Cr–Se": 2.53, "Mn–Se": 2.55}, "neighbours": {"Mn1": "6 Se (3 at 2.55 and 3 at 2.58 Å) [MnSe₆ octahedron, angles 85 to 98°]", "Mn2": "6 Se (3 at 2.57 and 3 at 2.64 Å) [MnSe₆ octahedron, angles 83 to 99°]", "Mn3": "6 Se (3 at 2.55 and 3 at 2.60 Å) [MnSe₆ octahedron, angles 83 to 99°]", "Cr": "6 Se (3 at 2.53 and 3 at 2.56 Å) [CrSe₆ octahedron, angles 85 to 98°]", "Se1": "3 Mn (1 at 2.55, 1 at 2.57 and 1 at 2.60 Å) and 1 Cr at 2.56 Å", "Se2": "1 Cr at 2.53 Å and 3 Mn (1 at 2.55, 1 at 2.58 and 1 at 2.64 Å)"}, "shortest_distances_of_other_pairs_Å": {"Mn–Cr": 3.29, "Mn–Mn": 3.29}, "lowest_mixture_of_other_formulas": [{"formula": "MnSe2", "space_group": "P-3m1", "share_of_atoms": 0.45, "formation_energy_eV_per_atom": -0.675, "structure_is_by_analogy": true}, {"formula": "MnCr2Se4", "space_group": "Fd-3m", "share_of_atoms": 0.35, "formation_energy_eV_per_atom": -0.9, "structure_is_by_analogy": true}, {"formula": "MnSe", "space_group": "F-43m", "share_of_atoms": 0.2, "formation_energy_eV_per_atom": -0.94, "structure_is_from": "the Materials Project"}], "energy_above_that_mixture_meV_per_atom": 46}, "notes_on_the_results": {"notes": ["Through its 6 Se, Mn1 shares a face with 1 Mn, edges with 3 Cr, and corners with 9 Mn (Mn–Se–Mn 122 to 134°). Through its 6 Se, Mn2 shares a face with 1 Mn, edges with 3 Mn, and corners with 3 Mn (Mn–Se–Mn 122°) and 6 Cr. Through its 6 Se, Mn3 shares a face with 1 Cr, edges with 3 Mn, and corners with 6 Mn (Mn–Se–Mn 132 to 134°) and 3 Cr. Through its 6 Se, Cr shares a face with 1 Mn, edges with 3 Mn, and corners with 9 Mn.", "The formation energy is relative to antiferromagnetic δ-Mn (lower in r²SCAN than its usual form), antiferromagnetic bcc Cr and trigonal Se.", "The MnSe₂ in the mixture lies 46 meV per atom below a measured form, which is in space group Pa-3 (COD 1010097).", "The MnSe in the mixture lies 40 meV per atom below its usual form, which is in space group Fm-3m (COD 1541251).", "Another structure of this formula, one from Alexandria in space group R-3, lies 4 meV per atom below the crystal, which counts as a tie, and has nearly the same volume.", "The Mn ions lie on a symmetry axis and, by a rough count from the net moment, may have their d level partly filled, and no run started from a Jahn–Teller distortion that alternates from ion to ion. So r²SCAN could have missed a gap that needs such a distortion, or an order of the orbitals or charges.", "It has no gap, as the valence and conduction bands overlap, by at least 0.29 eV."]}, "run_times": {"relaxation_and_ground_state": ["The learned potential PET-OMat, first guess at the structure, which DFT may not use (10 atoms): 11 s on 4 vCPUs (Intel Xeon).", "r²SCAN single point (10 atoms, 4×4×4 k-mesh, spin-polarised): 22 s on 4 vCPUs (Intel Xeon).", "r²SCAN single point, 34 runs (spin-polarised): from 6 s (10 atoms, 6×6×6 k-mesh, light settings) to 62 s (20 atoms, 108 k-points, light settings) on 16 vCPUs, summing to 13 min.", "r²SCAN relaxation, 2 runs (10 atoms, 6×6×6 k-mesh, spin-polarised, 5 steps): 16 to 18 s each on 16 vCPUs (AMD EPYC).", "r²SCAN single point with band energies, 4 runs (10 atoms, 432 k-points, spin-polarised): from 18 s (bands at 33 k-points) to 30 s (bands at 172 k-points) on 16 vCPUs (AMD EPYC), summing to 96 s.", "Together these used 4.0 vCPU-hours."]}}